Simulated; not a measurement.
{"step": "Cu(dmap)2* → Cu(dmap)* + dmap*", "covered_by": "dmap*, 3 in the cell, or 1.6 a nm²", "abbreviations": {"dmap": "1-dimethylamino-2-propoxide, C5H12NO"}, "face": "θ-CuAl₂(001)", "about": "Part of a network of reactions for the thermal atomic layer deposition of CuAl2 on itself. The slab was cut from the crystal at rev-vdW-DF2's lattice (a = 6.044, c = 4.870 Å), and is 7.1 Å thick, with its lowest 55% of atoms held and Al outermost. In rev-vdW-DF2 it had the lowest surface energy of 29 endings of 9 low-index faces that aren't polar, each in its smallest cell, at chemical potentials midway between those of the film's equilibria with its two neighbouring solids. In rev-vdW-DF2's tests of this slab with Cl, CO and an adatom, a finer k-mesh than the energies' moved an energy of adsorption by up to 0.07 eV (5.8%), a wider cell (where the site was the same) by 0.02 eV (1.8%), and more held layers by 0.10 eV (8.0%), where the percentages are of those energies' mean size. The film is taken to be this form of the crystal, though it may grow in another, or be amorphous.", "method": "Plane-wave PAW DFT in our DFT code. rev-vdW-DF2 made the structures and vibrations, from starts that learned potentials proposed, and r²SCAN+rVV10, optB88-vdW and RPBE are single points on those structures. optB88-vdW is close kin to rev-vdW-DF2, so their agreement shows little. RPBE has no dispersion, so it binds large fragments too weakly, to the slab and to each other. A star marks what is adsorbed. Energies are electronic, with no zero-point energy unless they say so. PET-MAD ran with D3 dispersion. The slab is Al80Cu30, with its lowest 60 atoms held, in a cell of 1.83 nm² by 27.5 Å, with a dipole correction. Its k-mesh is 2×2 shifted for structures and 3×3 for energies, which are extrapolated from a Gaussian smearing of 0.2 eV. Each energy had a search for lower electronic states. rev-vdW-DF2's also tested for a magnet, and the other methods have spin only where it found one. In a bond or a structure the slab's atoms are marked (s) and the layer's (l), and z is from the slab's highest atom under the layer alone. Atoms count as bonded within 1.22 times the sum of their covalent radii plus 0.1 Å, and hollows of different stacking aren't told apart. Wavenumbers are with the slab held still, so by the reduced mass the stretch of a bond to one of its atoms is too low, by up to about half where that atom is much the lighter. The layer is held still too, so the stretch of a heavy atom's bond to one of its light atoms can be several times too low. The layer's copies are spectators, and whatever the equation names is added to them. Every structure has that same count, which stay whole on the slab but are arranged anew, and its energy is taken against the layer alone, as its own search arranged it, which needn't be the lowest way. What is added can squeeze the spectators into the rest of a small cell, which can cost more than on a wide face at this coverage. Only a metal atom that is added, bare or in a complex, may bond to spectators, and not if one of its ligands is their like. Any other bond to one counts as another species, and so as another step. Whether such a layer would form, or last at a process's temperature, isn't tested here. Each reactant and product is at its lowest found, in a cell of its own with the whole layer. But Cu(dmap)2* was sought by landing the free molecule, so a lower form may lie behind a barrier. A path may pass through such a form, and the values still count from the given one.", "the_layer_alone_in_rev-vdW-DF2": {"copies_by_their_bonds": {"N to 1 Al; O to 2 Al": 3}}, "search": "The learned potential PET-MAD began 32 scans, tried tops in 80 further arrangements of the spectators, and refined the lowest. A further search put DFT's top on the clean face among the spectators. DFT tried only the lowest few paths, and a lower one may exist. Moves between sites, of the spectators too, are taken to be faster than the step.", "known_errors": ["Against 15 barriers of small molecules on Ru, Rh, Ir and NiAl, derived from measurements (three are those of functionals that match molecular beams, one of them RPBE), the mean absolute error was 0.41 eV (46% of the mean size) in rev-vdW-DF2, 0.50 (55%) in r²SCAN+rVV10, 0.35 (39%) in optB88-vdW and 0.16 (18%) in RPBE. On average rev-vdW-DF2 put the 7 from the gas 0.56 eV (77%) too low, the 5 splittings on the surface 0.29 eV (31%) too low and the 3 recombinations 0.28 eV (22%) too high. In rev-vdW-DF2, 29 differences between them of over 0.2 eV (0.87 on average) were 58% off, and 86% had the right sign. So rev-vdW-DF2 missed our pass mark (0.2 eV and 25%, with differences under 50% off and 85% right in sign). RPBE met it. Trends between faces are barely tested. No measured case had a halogen, a precursor or a large ligand, or was on Mo or a silicide.", "In all 26 whole reactions that were checked against tabulated enthalpies (of metal halides, carbonyls and RuO₄), all four methods put the way from the gaseous precursor to the film too far uphill, by a mean 1.6 to 1.9 eV a molecule (47% to 57% of the mean size). Their spread doesn't show this error, and how it's shared among the steps is unknown.", "That check is of clean faces. Among spectators only two values were checked, water's binding among O on Ru and CO's barrier to burning among O on Rh (with 0.44 of a layer, against the measured 0.5), and the mean absolute error was 0.18 eV (20% of the mean size) in rev-vdW-DF2, 0.33 (37%) in r²SCAN+rVV10, 0.18 (21%) in optB88-vdW and 0.27 (30%) in RPBE. These are too few for a pass.", "A lower arrangement may exist. A fragment that is no step's reactant has seldom had such a start.", "Of 161 random states and tops on covered faces, a search twice as long from another seed found one lower by over 0.1 eV for 29 (18%), by 1.12 eV at most, and only a higher one for 25. It found one for 1 of the 2 that had none.", "In 14 random cases with no spin in the narrower cells, VASP's r²SCAN+rVV10 gave the saddles' heights over their two ends within 0.008 eV of this program's on average (1.0% of their mean size), and 0.04 eV at worst."], "outcome": "On the lowest proposed path DFT found no saddle, and its start relaxed straight to the products. The top is no stationary point: DFT relaxed it with its reacting coordinates held where PET-MAD's path was highest, and with springs on any other bond within the adsorbate that was about to part.", "top_above_the_reactants_eV": {"covered": {"rev-vdW-DF2": 0.71, "r²SCAN+rVV10": 0.82, "optB88-vdW": 0.73, "RPBE": 1.75, "range": "1.04 eV, 104% of their mean size (0.11 eV without RPBE)"}, "clean": {"rev-vdW-DF2": 0.18, "r²SCAN+rVV10": 0.24, "optB88-vdW": 0.15, "RPBE": 0.06}}, "top_above_the_free_molecule_eV": {"covered": {"rev-vdW-DF2": -2.68, "r²SCAN+rVV10": -2.36, "optB88-vdW": -3.2, "RPBE": 0.72, "range": "3.92 eV, 175% of their mean size (0.84 eV without RPBE)", "signs": "differ, but only by RPBE's"}, "clean": {"rev-vdW-DF2": -4.66, "r²SCAN+rVV10": -4.82, "optB88-vdW": -4.87, "RPBE": -2.59}}, "entrance": "PET-MAD pressed the molecule through the layer onto the slab and lifted it off in several ways, and DFT relaxed only the highest point of the lowest one or two, with the height of its centre held and springs that keep its bonds from stretching far, which can raise it. A point whose layer then moved by over 0.8 Å is passed over, so the easiest way in may be lower. It lay 6.1 Å from the slab, and at -0.20 eV against the free molecule in rev-vdW-DF2. So no clear barrier over the gas was seen, but the potential may hide one further in.", "rates": {"about": "By transition-state theory, at kT/h over the highest in free energy of the top and the two sides, with no tunnelling, diffusion or count of equivalent paths. Where two fragments meet, a constant is per site, and is to be multiplied by both coverages. The adsorbate's atoms vibrate harmonically on a rigid slab, with imaginary modes and those under 50 cm⁻¹ raised to that, which understates the entropy of what is loosely bound. They leave out the layer's own vibrations and the entropy of its arrangements. The products apart have no energy here, so no rise to them is counted.", "°C": [200, 300, 400], "forward": {"rev-vdW-DF2_zero_point_change_to_the_top_eV": 0.01, "rev-vdW-DF2_prefactor_over_the_top_at_300_°C_per_s": "1.1e+12", "log10_rate_constant_per_s": {"rev-vdW-DF2": [4.3, 5.6, 6.6], "r²SCAN+rVV10": [3.2, 4.7, 5.8], "optB88-vdW": [4.1, 5.5, 6.4], "RPBE": [-6.8, -3.5, -1.2], "range": [11.1, 9.1, 7.8], "range_without_RPBE": [1.1, 0.9, 0.8]}}, "from_the_gas": {"about": "Of an ideal gas that is trapped at every collision, and then either leaves or takes this step, on 15 sites a nm². It assumes a free way to where the path begins, which may be a ready hole in the layer, so the real chance may be orders of magnitude lower.", "collisions_per_site_and_s_at_10_Pa": [4900.0, 4500.0, 4100.0], "log10_chance_per_collision_if_the_way_in_is_free": {"rev-vdW-DF2": [0.0, 0.0, 0.0], "r²SCAN+rVV10": [0.0, 0.0, 0.0], "optB88-vdW": [0.0, 0.0, 0.0], "RPBE": [-17.0, -15.4, -14.3], "range": [17.0, 15.4, 14.3], "range_without_RPBE": [0.0, 0.0, 0.0]}}}, "in_rev-vdW-DF2": {"apart": {"Cu(dmap)2*": "Cu to 3 Al; O to 1 Al (×2); N to 1 Al"}, "along_the_path": {"top": {"eV_against_the_top_on_the_structures_mesh": 0.0, "parting_Cu1–N31_Å": 2.19, "bonded": "Cu to 2 Al; O to 1 Al (×2); N to 1 Al"}, "after": {"eV_against_the_top_on_the_structures_mesh": -0.31, "parting_Cu1–N31_Å": 3.56, "bonded": "Cu to 3 Al; O to 1 Al (×2); N to 1 Al"}}, "at_the_top": {"bonds_to_the_slab_Å": {"Cu1–Al(s)": [2.38, 2.57], "O8–Al(s)": [1.81], "N12–Al(s)": [2.32], "O27–Al(s)": [1.83]}, "own_bonds_Å": {"C2–C6": 1.53, "C6–O8": 1.41, "C6–C9": 1.54, "C9–N12": 1.49, "N12–C13": 1.48, "N12–C17": 1.47, "C21–C25": 1.53, "C25–O27": 1.41, "C25–C28": 1.54, "Cu1–N31": 2.19, "C28–N31": 1.5, "N31–C32": 1.47, "N31–C36": 1.47}, "bader_charge_e": -2.35, "bader_charges_e": {"Cu1": -0.51, "C2": 0.02, "C6": 0.54, "O8": -1.33, "C9": 0.27, "N12": -1.07, "C13": 0.26, "C17": 0.29, "C21": 0.01, "C25": 0.55, "O27": -1.33, "C28": 0.28, "N31": -0.93, "C32": 0.32, "C36": 0.3}, "work_function_eV": {"the_layer_alone": 2.04, "with_it": 1.98}, "wavenumbers_cm-1": "13i 76 81 94 102 106 116 123 132 137 145 150 159 174 184 197 218 246 253 263 270 277 295 305 323 337 354 370 381 423 431 437 446 462 476 507 514 559 580 826 834 859 865 881 906 937 954 981 987 1015 1023 1046 1054 1079 1081 1087 1094 1105 1112 1146 1154 1162 1167 1219 1226 1264 1268 1273 1298 1313 1318 1329 1339 1341 1353 1376 1390 1400 1405 1412 1423 1426 1430 1431 1434 1435 1441 1443 1448 1453 1461 1462 1470 2744 2745 2830 2857 2864 2865 2868 2875 2917 2937 2978 2988 2998 3002 3003 3005 3007 3012 3026 3031 3055 3090 3103 3115", "to_the_nearest_spectators_Å": ["H18–H(l) 1.80", "H19–H(l) 1.92", "Cu1–H(l) 2.43"], "structure_Å": "Cu1 0.00 0.00 1.57; C2 4.42 0.01 3.53; H3 3.63 0.29 4.25; H4 5.21 -0.51 4.10; H5 4.84 0.94 3.12; C6 3.91 -0.87 2.39; H7 4.78 -1.07 1.72; O8 2.92 -0.19 1.64; C9 3.36 -2.23 2.85; H10 3.51 -2.38 3.94; H11 2.29 -2.23 2.63; N12 3.89 -3.43 2.15; C13 3.23 -4.61 2.76; H14 3.49 -4.67 3.84; H15 3.57 -5.52 2.25; H16 2.14 -4.51 2.64; C17 5.34 -3.57 2.35; H18 5.88 -2.82 1.77; H19 5.66 -4.55 1.96; H20 5.60 -3.49 3.43; C21 -1.66 -4.06 3.25; H22 -2.40 -3.55 3.88; H23 -1.14 -4.81 3.87; H24 -2.20 -4.59 2.44; C25 -0.67 -3.07 2.64; H26 -1.25 -2.35 2.02; O27 0.29 -3.72 1.84; C28 0.01 -2.24 3.75; H29 1.07 -2.49 3.77; H30 -0.38 -2.52 4.75; N31 -0.13 -0.76 3.62; C32 -1.40 -0.39 4.27; H33 -1.62 0.67 4.09; H34 -1.33 -0.57 5.36; H35 -2.20 -1.01 3.87; C36 0.95 -0.09 4.36; H37 1.05 -0.51 5.38; H38 1.88 -0.20 3.80; H39 0.72 0.99 4.44; Al(s) -0.48 -1.13 -0.48; Al(s) 0.40 1.50 -0.48; Al(s) 2.84 -0.40 -0.16; Al(s) 3.42 -3.44 -0.12; Al(s) 0.21 -3.94 0.02; H(l) 6.73 -1.33 2.32; H(l) 6.10 -6.41 2.13; H(l) 1.27 1.95 2.23"}}, "notes": ["Cu(dmap)2* is bound differently on the clean face (Cu to 4 Al and 1 Cu; O to 1 Al; N to 1 Al; O to 2 Al), so the two faces' values are of unlike states.", "On the clean face, the Cu–O distance is already 2.28 Å in the minimum before the saddle, which is past what counts as a bond. "], "doubts": ["Some of these results are doubtful; see the notes after them."], "notes_on_the_results": {"doubts": ["Cu(dmap)2* on the clean face is 0.27 eV higher in rev-vdW-DF2 in the lowest pose found with no bond past the usual limit.", "The top, with the layer, moves an atom of the slab by about 0.76 Å, so it doesn't simply lie on the face as that was cut."]}, "run_times": ["a search for a fragment's layers with the learned potential PET-MAD (300 atoms): 11,188 s on 16 vCPUs (AMD EPYC).", "anneals by molecular dynamics, and relaxations with a learned potential, and not DFT (167 atoms): 135 s on one shared H100.", "relaxations with a learned potential, and not DFT (167 atoms): 2 s on one shared H100.", "rev-vdW-DF2 relaxation of a slab in our DFT code, 5 runs (167 atoms): 254 to 1,369 s each on 16 vCPUs (AMD EPYC, Intel Xeon).", "rev-vdW-DF2 single point on a slab in our DFT code, with a search for lower electronic states, 2 runs (167 atoms): 53 to 248 s each on 16 vCPUs (AMD EPYC).", "a search for a fragment's poses with the learned potential PET-MAD (149 atoms): 1,717 s on 16 vCPUs (AMD EPYC).", "a search for a step's saddles with the learned potential PET-MAD, 3 runs (149 to 206 atoms): 771 to 2,930 s each on 16 vCPUs (AMD EPYC, Intel Xeon).", "a search for a fragment's poses among spectators with the learned potential PET-MAD (206 atoms): 3,345 s on 16 vCPUs (Intel Xeon).", "rev-vdW-DF2 search for a saddle and its ends in our DFT code, with the learned potential PET-MAD choosing the steps, 2 runs (206 atoms): 1,430 to 2,294 s each on 16 vCPUs (AMD EPYC, Intel Xeon).", "r²SCAN+rVV10 single point on a slab in our DFT code, with a search for lower electronic states (167 atoms): 332 s on 16 vCPUs (AMD EPYC).", "optB88-vdW single point on a slab in our DFT code, with a search for lower electronic states (167 atoms): 127 s on 16 vCPUs (AMD EPYC).", "RPBE single point on a slab in our DFT code, with a search for lower electronic states (167 atoms): 90 s on 16 vCPUs (AMD EPYC).", "rev-vdW-DF2 single point on a slab in our DFT code, with a search for lower electronic states (206 atoms): 153 s on 32 vCPUs (AMD EPYC).", "r²SCAN+rVV10 single point on a slab in our DFT code, with a search for lower electronic states (206 atoms): 209 s on 32 vCPUs (Intel Xeon).", "optB88-vdW single point on a slab in our DFT code, with a search for lower electronic states (206 atoms): 108 s on 32 vCPUs (Intel Xeon).", "RPBE single point on a slab in our DFT code, with a search for lower electronic states (206 atoms): 48 s on 32 vCPUs (AMD EPYC).", "rev-vdW-DF2 force constants of an adsorbate by finite differences in our DFT code, 7 runs (206 atoms): 814 to 2,530 s each on 16 vCPUs (AMD EPYC, Intel Xeon)."]}